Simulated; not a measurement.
{"formula": "CaSc2Te4", "space_group": "P2/m", "property": "lattice thermal conductivity", "of": {"temperature_K": 600}, "method": {"name": "the phonons' Boltzmann equation with three-phonon, four-phonon and isotope scattering, and wave-like tunnelling between branches, on forces from r²SCAN+rVV10", "program": "The DFT code, phono3py 4.13 and FourPhonon 1.3, with our own scripts for the force constants", "known_error": "In our test of r²SCAN near 300 K on 44 crystals that are bonded in three dimensions, it lay typically 13% above single crystals' measured values and 50% above polycrystals', and one in ten was off by a factor of 2."}, "notes": ["The crystal is taken as perfectly ordered, and any mixing of its elements on one kind of site, as in a solid solution, would usually lower the conductivity, and greatly if their masses differ widely.", "The conductivity is a mean over directions, for the perfect lattice as it is at 0 K, whether or not that survives to this temperature.", "The force constants were fitted to the forces in 206 randomly displaced supercells, with Born charges found by perturbation theory with r²SCAN.", "The strongest bonds set the cubic forces' share, which says little of a loosely held atom.", "The carriers' medians are weighted by the heat that each mode carries, and that of the free path needn't be the product of the other two. These medians follow whichever modes still carry the heat, so more scattering can raise them.", "The carriers' speed along a direction is only its part that way, and the figures that name no direction are of the mean.", "Branches are counted from the lowest at each wavevector.", "The phonons' mesh has 1,683 wavevectors, and a listed mode's share of the heat is that of all its equivalent wavevectors together. The modes nearest Γ also stand for the longer waves that the mesh misses, so their shares, and those of the lowest frequencies, depend on the mesh.", "Tunnelling between branches is in the conductivity, and is left out of the shares of the heat and of the medians.", "An element's sites are numbered in the order in which the structure lists them.", "Wavevectors q are in the reciprocal axes of the conventional cell.", "The values leave out spin–orbit coupling.", "The remaining notes are on the crystal's structure and ground state.", "The ground state's two gaps alone don't show whether spin–orbit coupling has inverted the bands.", "With spin–orbit coupling a gap in r²SCAN+rVV10 is usually too narrow, unless the bands are inverted, so it needn't be nearer the real one than the gap without."], "caution": "The crystal's structure or ground state is in some doubt; see the notes after the results.", "structure": {"cell": {"a": 7.175, "b": 4.211, "c": 7.577, "beta": 107.71}, "sites": [["Ca", "1a", 0, 0, 0], ["Sc", "1f", 0, 0.5, 0.5], ["Sc", "1g", 0.5, 0, 0.5], ["Te", "2m", 0.2457, 0, 0.7289], ["Te", "2n", 0.2647, 0.5, 0.2661]], "relaxed_in": "r²SCAN+rVV10", "starting_structure": "a calculated one, made by putting other elements into a structure from the Materials Project or the Crystallography Open Database and relaxing it with the learned potential PET-OMat"}, "values": {"conductivity_W_per_m_K": 2.2, "conductivity_by_axis_W_per_m_K": {"a": 2.4, "b": 2.8, "c": 1.6}, "principal_conductivities_W_per_m_K": [1.4, 2.4, 2.8], "isotopically_pure_conductivity_W_per_m_K": 2.2, "conductivity_in_100_nm_grains_W_per_m_K": 1.8, "conductivity_by_axis_within_one_100_nm_grain_W_per_m_K": {"a": 1.9, "b": 2.4, "c": 1.3}, "frequency_below_which_heat_is_carried_in_100_nm_grains_cm-1": {"50%": 57, "90%": 120}, "percent_of_heat_by_the_lowest_three_branches_in_100_nm_grains": 59, "lattice_thermal_diffusivity_mm2_per_s": 1.7, "isochoric_heat_capacity_MJ_per_m3_K": 1.32, "heat_carriers": {"median_free_path_nm": 12, "median_speed_km_per_s": 1.7, "median_lifetime_ps": 7.9, "percent_of_heat_capacity_that_carries_half_the_heat": 4.0}, "heat_carriers_along_the_best_direction": {"median_speed_km_per_s": 1.4, "median_lifetime_ps": 7.6, "percent_of_heat_capacity_that_carries_half_the_heat": 2.8}, "heat_carriers_along_the_worst_direction": {"median_speed_km_per_s": 1.1, "median_lifetime_ps": 9.1, "percent_of_heat_capacity_that_carries_half_the_heat": 1.6}, "frequency_below_which_heat_is_carried_cm-1": {"50%": 49, "90%": 112}, "percent_of_heat_by_frequency_cm-1": {"0 to 20": 14, "20 to 40": 25, "40 to 60": 22, "60 to 80": 15, "80 to 100": 9, "100 to 120": 7, "120 to 140": 3, "140 to 160": 0, "160 to 180": 1, "over 180": 4}, "percent_of_heat_by_branch": {"1": 23, "2": 19, "3": 24, "4": 5, "5": 5, "6": 3, "7 to 21": 21}, "modes_that_carry_the_most_heat": [{"branch": 3, "at": "q = (1/11, 0, 0)", "equivalent_wavevectors": 2, "frequency_cm-1": 17, "speed_km_per_s": 3.9, "lifetime_ps": 86, "percent_of_heat": 2.5}, {"branch": 1, "at": "q = (0, 1/17, 1/9)", "equivalent_wavevectors": 4, "frequency_cm-1": 14, "speed_km_per_s": 2.0, "lifetime_ps": 83, "percent_of_heat": 1.2}, {"branch": 3, "at": "q = (0, 1/17, 0)", "equivalent_wavevectors": 2, "frequency_cm-1": 19, "speed_km_per_s": 4.0, "lifetime_ps": 34, "percent_of_heat": 1.1}, {"branch": 3, "at": "q = (0, 0, 1/9)", "equivalent_wavevectors": 2, "frequency_cm-1": 17, "speed_km_per_s": 3.2, "lifetime_ps": 47, "percent_of_heat": 1.1}, {"branch": 1, "at": "q = (1/11, 0, −1/9)", "equivalent_wavevectors": 2, "frequency_cm-1": 11, "speed_km_per_s": 1.9, "lifetime_ps": 120, "percent_of_heat": 0.9}, {"branch": 3, "at": "q = (1/11, 1/17, 0)", "equivalent_wavevectors": 4, "frequency_cm-1": 27, "speed_km_per_s": 3.9, "lifetime_ps": 16, "percent_of_heat": 0.8}, {"branch": 3, "at": "q = (1/11, 1/17, −1/9)", "equivalent_wavevectors": 4, "frequency_cm-1": 28, "speed_km_per_s": 3.7, "lifetime_ps": 18, "percent_of_heat": 0.8}, {"branch": 2, "at": "q = (1/11, 0, −1/9)", "equivalent_wavevectors": 2, "frequency_cm-1": 11, "speed_km_per_s": 1.9, "lifetime_ps": 100, "percent_of_heat": 0.8}], "heat_capacity_weighted_anharmonic_linewidth_percent_of_frequency": 3.8, "cubic_forces_at_classical_thermal_displacements_percent_of_harmonic": 27, "four_phonon_percent_of_heat_carrying_phonons_scattering": 12, "tunnelling_percent_of_conductivity": 8}, "ground_state": {"method": "r²SCAN+rVV10", "program": "dft", "energy_above_hull_meV_per_atom": 19, "magnetic_order": "none"}, "notes_on_the_results": {"notes": ["The direction of the lowest principal value lies 9° from the normal to a and b.", "The conductivity would be 14% higher without four-phonon scattering, and unchanged in the relaxation-time approximation.", "Our own correction for the longest sound waves, which phono3py's mesh samples poorly, gives 6% of the conductivity.", "The grains' walls are taken to scatter every phonon. The conductivity in grains includes 0.19 W/(m K) of tunnelling, which was calculated again with the walls' scattering added to the modes' widths. The values by axis within one grain include tunnelling.", "Tunnelling isn't calculated again for the mean values without four-phonon scattering and with one isotope of each element, but is held at 0.19 W/(m K).", "By the fitted force constants, the lowest optical mode at Γ is 59 cm⁻¹, with 80% of its kinetic energy on Te (46% on Te1 and 33% on Te2) and 11% on Sc; and the lowest mode of the waves that double the cell, at q = (0, 0, 1/2), is 33 cm⁻¹, moving the atoms mostly along a, with 85% of its kinetic energy on Te (50% on Te1 and 35% on Te2) and 15% on Sc (12% on Sc1). Under 40 cm⁻¹ the fit can be off by tens of cm⁻¹, and can hide a weak instability. A mode can be low because its atoms are heavy, so these shares needn't show which atom is held most loosely.", "A separate calculation of its harmonic spectrum, by frozen waves, found no imaginary mode at its own wavevectors.", "The remaining notes are on the crystal's structure and ground state.", "In r²SCAN+rVV10, a gap as narrow as this crystal's is often half the real one, or less."]}, "run_times": {"this_property": ["Drawing of randomly displaced supercells: 2 s on 4 vCPUs (AMD EPYC).", "r²SCAN+rVV10 single point, 181 runs: from 25 s (21 atoms, 3×3×3 k-mesh) to 10 min (35 atoms, 3×3×3 k-mesh) on 4 vCPUs, summing to 4.1 h.", "r²SCAN+rVV10 single point, 13 runs: from 3 s (28 atoms, 3×3×3 k-mesh) to 4 s (35 atoms, 24 k-points) on one H100 GPU, summing to 43 s.", "r²SCAN+rVV10 single point, 16 runs: from 9 s (21 atoms, 3×3×3 k-mesh) to 60 s (35 atoms, 24 k-points) on 16 vCPUs, summing to 5.7 min.", "r²SCAN DFPT permittivity and Born charges with their ground state (7 atoms, 180 k-points, further k-points of its own for the field's response): 6.1 min on 4 vCPUs (Intel Xeon 6975P-C).", "phono3py and FourPhonon, phonon Boltzmann transport with three-phonon scattering and randomly sampled four-phonon processes, after a fit of force constants to given forces (7 atoms, 1,683 three-phonon q-points): 7.8 min on 16 vCPUs (AMD EPYC).", "Together these used 20 vCPU-hours and 43 s of an H100."]}}